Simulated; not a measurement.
{"formula": "FrH2I", "space_group": "Pmmn", "property": "band gap", "method": {"name": "HSE06, without phonons or spin–orbit coupling, but for the values that name the coupling", "program": "dft"}, "notes": ["The change that spin–orbit coupling makes to the gap is from HSE06 made self-consistent with it.", "Coordinates of k are in the reciprocal axes of the conventional cell.", "The remaining notes are on the crystal's structure and ground state.", "Nearly all the compounds of Fr from which the hull is built are copies of like elements' compounds, so a missing competing phase is likelier than usual."], "structure": {"origin_choice": 2, "cell": {"a": 5.546, "b": 5.676, "c": 8.034}, "sites": [["Fr", "2a", 0.25, 0.25, 0.2491], ["H", "4e", 0.25, 0.6842, 0.5295], ["I", "2a", 0.25, 0.25, 0.7684]], "relaxed_in": "r²SCAN+rVV10", "starting_structure": "a guess, made by putting other elements into another crystal's structure, with its cell estimated from like compounds, by learned potentials and a fit to DFT's volumes"}, "values": {"band_gap_eV": 5.28, "gap_type": "indirect", "valence_top_at": "zone-boundary point k = (0.5, 0.5, 0.5)", "conduction_bottom_at": "zone-boundary point k = (0, 0, 0.5)", "least_direct_gap_eV": 5.39, "least_direct_gap_at": "zone-boundary point k = (0, 0, 0.5)", "band_gap_with_spin_orbit_eV": 5.03, "gap_type_with_spin_orbit": "indirect, but nearly direct", "least_direct_gap_with_spin_orbit_eV": 5.06}, "ground_state": {"method": "r²SCAN+rVV10", "program": "dft", "energy_above_hull_meV_per_atom": 31, "band_gap_eV": 4.76, "band_gap_with_spin_orbit_eV": 4.54, "magnetic_order": "none"}, "notes_on_the_results": {"on_the_method": {"known_error": "In our tests on ten ionic halides to which it gave 4 to 6 eV, HSE06 was 1.1 to 2.6 eV narrower than the measured band gap."}}, "run_times": {"this_property": ["HSE06 single point with band energies, 2 runs (8 atoms): 8 s (18 k-points, bands at 1 k-point) and 16 s (24 k-points, bands at 9 k-points) on 16 vCPUs (Intel Xeon).", "HSE06+SOC single point with band energies (8 atoms, 18 k-points, bands at 1 k-point): 3.9 min on 32 vCPUs (Intel Xeon).", "Together these used 2.2 vCPU-hours."]}}